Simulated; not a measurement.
{"material": "amorphous SiO₂/largely crystalline HfO₂ with an oxide layer of 75% Sr and 25% Ho", "family": "dipole layers between amorphous silica and largely crystalline hafnia", "design": {"dopant": "Sr", "codopant": "Ho", "share": 25}, "added_cations_1e14_per_cm2": {"Ho": 1.81, "Sr": 5.44}, "method": "Learned potentials made this structure. NEP89 quenched the two films, and PET-MAD relaxed them, and then, with every mass set to 25 u, melted the middle of the stack at 5000 K, held it at 3200 K for 4.5 ps, cooled it to 1400 K in 9 ps and then to 100 K, and relaxed it. r²SCAN in our DFT code at 500 eV (PAW, Γ point, dipole correction) then relaxed it for up to 12 steps, towards 0.12 eV/Å. Atoms tagged 0 stayed where the potentials put them, and those tagged 2 moved as one body. The undoped stacks' and crystalline oxides' values were calculated beforehand in our DFT code, with the same PAW files. A threshold shift is the vacuum step of a blank, which is the same stack with a layer of HfO₂, less this stack's. The learned potential is poor for open 4f shells, so it melted Y in place of Ho, and only the DFT relaxation tells the two apart. There Ho is trivalent, with its 4f electrons held in the core, so their levels are left out of the gap.", "check_against_measurements": "This method missed its check: for six elements, differences between mean shifts were 0.32 V off, where 0.25 was allowed and predicting no change gives 0.44. That supports a large change's direction, and not its size. The other quantities are unchecked. No measured shift was compared for Ho. Measured with Sr alone, in other stacks: the most negative of five caps of unknown dose (Kirsch et al., Applied Physics Letters, 2008), whose shifts were 0.25 to 0.6 V in size (Sivasubramani et al., VLSI Symposium 2007).", "limits": "There is no silicon channel, gate metal or fixed charge, and the layer was put at the interface by hand. The potentials have no explicit long-range electrostatics. PET-MAD's energies favour large dipoles more than r²SCAN's do, so it probably exaggerates differences between layers. The slab's free faces can set its gap. The melt's height is fixed by an assumed volume for each oxide, which the added thickness mostly repeats.", "note": "This is one small glass. Its step scatters from glass to glass by 0.6 to 1.2 V, depending on the layer, so only the mean of many is a prediction. A state's shares are as our DFT code divides it among the atoms, and another division would give other shares.", "caution": "Some of these results are doubtful; see the notes after them.", "zero_of_the_shifts": "The blank only adds HfO₂ to HfO₂, which should shift nothing, yet its vacuum step lies 0.26 ± 0.05 V from that of the stack with no layer, for an unknown cause. So the zero of these shifts is unsure by about that much, and those from the blank were mostly more negative than the measured ones.", "threshold_shift_of_all_cells_V": {"mean": -0.954, "standard_error": 0.081, "cells": 128, "mean_from_the_stack_with_no_layer": -0.689}, "r2SCAN": {"vacuum_step_hafnia_less_silica_eV": -0.671, "slab_gap_eV": 4.069, "highest_filled_state_shares": {"O": 0.94, "Si": 0.05, "Hf": 0.0, "Sr": 0.01, "Ho": 0.0}, "lowest_empty_state_shares": {"O": 0.61, "Si": 0.14, "Hf": 0.15, "Sr": 0.1, "Ho": 0.01}, "threshold_shift_V": -0.619, "largest_force_left_eV_per_angstrom": 0.218, "dopants": {"Ho": {"effective_coordination_number": 5.54, "oxygen_bond_angstrom": 2.251, "share_of_its_oxygens_on_Si": 0.36, "share_of_its_oxygens_on_Hf": 0.64}, "Sr": {"effective_coordination_number": 5.04, "oxygen_bond_angstrom": 2.51, "share_of_its_oxygens_on_Si": 0.5, "share_of_its_oxygens_on_Hf": 0.61}}, "Si_O_Si_bridges": 43, "oxygens_on_one_Si": 10, "O_O_bonds": 0}, "structure_from_the_learned_potentials": {"cell_angstrom": [10.5, 10.5, 29.0], "elements": "O O O Si O Si Si Si Si O O O Si O O Si O O Si O Si O O Si O Si O Si O Si O O O O O Si O O Si O Si O O O O O O Si O O O O O O O Si O Si Si Si Si O Si O O O O O Si O O O O Hf O Hf Hf O O O O O O O O O Hf Hf O O O Hf O Hf O O O O Hf O Hf O O O Hf O Hf Hf O O O O Hf Hf Hf O Hf Hf O Hf O O O Hf Hf Hf O O O Hf O Hf O O O O O O O O Hf O O O O Sr O O O O Ho O O O Sr Sr Sr Ho O Sr Sr", "tags": "10100111100101111100001100001000111111010101001000010001111010110101010022122122122221112121112222212211211121221221111211112212122111212111122211111111111111111", "positions_angstrom": [[2.6, 5.475, 10.398], [8.64, 5.703, 7.537], [2.362, 9.802, 8.935], [5.654, 4.928, 6.728], [6.681, 10.021, 8.837], [6.063, 0.962, 9.063], [0.338, 4.29, 13.203], [3.906, 8.732, 11.983], [1.674, 4.844, 9.285], [6.353, 4.644, 8.174], [8.553, 8.902, 7.419], [1.497, 5.397, 13.588], [1.719, 0.686, 8.518], [9.051, 9.759, 10.078], [5.471, 6.1, 10.043], [7.589, 9.518, 14.338], [4.697, 0.822, 9.922], [7.991, 0.432, 14.938], [2.967, 1.622, 5.949], [2.766, 3.223, 5.638], [8.082, 9.222, 8.917], [2.188, 3.916, 8.007], [7.41, 7.865, 9.609], [1.555, 2.57, 10.991], [8.873, 7.211, 5.39], [7.969, 4.474, 8.384], [9.904, 9.843, 5.378], [2.728, 4.519, 6.592], [9.848, 5.052, 12.114], [0.227, 0.651, 5.919], [0.451, 7.987, 6.76], [4.494, 1.259, 5.456], [0.97, 2.901, 12.485], [8.234, 9.043, 12.836], [8.367, 4.593, 9.943], [3.258, 8.507, 9.123], [1.342, 1.324, 9.972], [7.352, 5.871, 12.196], [8.563, 2.838, 5.996], [6.005, 9.287, 14.042], [8.208, 5.837, 5.967], [7.067, 1.919, 9.929], [2.876, 1.287, 7.543], [3.205, 2.396, 11.395], [8.455, 3.114, 7.61], [5.592, 3.574, 5.862], [3.179, 8.113, 13.276], [9.53, 8.482, 6.206], [0.432, 0.506, 7.535], [6.58, 5.996, 5.919], [1.726, 0.815, 5.257], [2.948, 8.248, 10.733], [4.114, 5.325, 6.853], [0.811, 6.047, 8.546], [7.326, 1.817, 5.581], [9.175, 9.883, 11.763], [3.826, 10.374, 12.214], [4.338, 1.192, 11.441], [5.854, 7.594, 10.038], [1.43, 6.865, 7.294], [7.298, 1.905, 11.527], [1.761, 5.754, 6.143], [8.309, 4.801, 11.556], [0.829, 3.725, 10.112], [8.563, 4.352, 5.311], [5.422, 8.226, 11.598], [5.712, 1.647, 7.695], [4.848, 8.476, 9.056], [5.797, 2.002, 6.124], [0.167, 9.497, 12.058], [2.737, 7.598, 7.924], [9.898, 2.016, 5.615], [8.216, 3.018, 21.929], [9.69, 10.017, 23.314], [10.124, 3.755, 14.528], [9.691, 3.017, 23.314], [1.852, 8.267, 22.211], [1.487, 9.996, 17.99], [0.486, 4.765, 23.682], [2.965, 6.517, 21.926], [6.912, 4.804, 20.053], [5.686, 6.519, 21.732], [8.544, 1.268, 23.743], [3.293, 4.767, 23.74], [8.214, 6.52, 21.93], [7.103, 2.808, 17.991], [5.729, 3.145, 19.48], [3.002, 4.848, 18.527], [0.485, 8.268, 23.685], [3.184, 5.086, 16.177], [5.685, 10.017, 21.733], [5.605, 10.167, 19.524], [4.484, 1.476, 19.35], [0.185, 6.32, 19.636], [0.439, 3.016, 21.726], [5.734, 1.267, 23.689], [2.968, 3.017, 21.926], [8.545, 8.269, 23.743], [4.439, 3.016, 23.316], [1.317, 8.247, 19.962], [7.103, 1.268, 22.218], [3.292, 1.268, 23.74], [4.814, 4.001, 17.795], [1.655, 1.175, 20.013], [7.104, 4.768, 22.216], [9.269, 9.881, 18.372], [5.642, 6.362, 19.648], [0.294, 10.109, 19.618], [0.436, 10.016, 21.727], [6.754, 10.295, 17.934], [0.437, 6.518, 21.727], [8.546, 4.77, 23.742], [5.348, 5.476, 16.462], [7.101, 8.269, 22.22], [1.855, 4.766, 22.211], [6.918, 1.271, 20.098], [3.068, 6.469, 14.668], [2.472, 8.122, 17.98], [3.988, 6.767, 18.482], [4.436, 10.017, 23.317], [1.479, 6.279, 18.093], [9.802, 2.506, 17.726], [4.345, 4.733, 20.055], [2.891, 1.003, 18.2], [1.853, 1.268, 22.21], [9.69, 6.518, 23.314], [6.564, 6.42, 17.801], [5.734, 4.766, 23.687], [9.618, 1.337, 20.006], [4.437, 6.516, 23.317], [5.689, 3.016, 21.732], [0.348, 2.947, 19.508], [4.889, 7.199, 15.549], [2.428, 7.981, 16.032], [3.292, 8.267, 23.738], [3.976, 9.58, 18.41], [0.485, 1.268, 23.682], [6.475, 8.281, 19.949], [1.664, 4.716, 20.12], [9.269, 7.042, 18.522], [8.297, 1.244, 18.467], [2.964, 10.018, 21.927], [8.214, 10.018, 21.93], [5.733, 8.267, 23.692], [2.023, 3.018, 18.165], [7.949, 2.754, 14.784], [7.906, 8.209, 15.325], [8.455, 0.894, 11.968], [7.779, 3.329, 12.146], [4.517, 5.667, 13.568], [6.353, 7.003, 13.774], [3.121, 1.222, 16.294], [5.729, 1.78, 12.13], [9.709, 4.571, 19.599], [8.454, 4.787, 17.627], [0.952, 7.267, 11.746], [4.599, 4.646, 11.449], [7.869, 8.367, 17.544], [6.841, 4.91, 15.383], [4.072, 9.718, 15.276], [1.701, 3.064, 15.755]]}, "structure_after_r2SCAN": {"cell_angstrom": [10.5, 10.5, 29.0], "elements": "O O O Si O Si Si Si Si O O O Si O O Si O O Si O Si O O Si O Si O Si O Si O O O O O Si O O Si O Si O O O O O O Si O O O O O O O Si O Si Si Si Si O Si O O O O O Si O O O O Hf O Hf Hf O O O O O O O O O Hf Hf O O O Hf O Hf O O O O Hf O Hf O O O Hf O Hf Hf O O O O Hf Hf Hf O Hf Hf O Hf O O O Hf Hf Hf O O O Hf O Hf O O O O O O O O Hf O O O O Sr O O O O Ho O O O Sr Sr Sr Ho O Sr Sr", "tags": "10100111100101111100001100001000111111010101001000010001111010110101010022122122122221112121112222212211211121221221111211112212122111212111122211111111111111111", "positions_angstrom": [[2.623, 5.427, 10.39], [8.64, 5.703, 7.537], [2.282, 9.785, 8.967], [5.654, 4.928, 6.728], [6.681, 10.021, 8.837], [6.028, 0.944, 9.055], [0.225, 4.212, 13.189], [3.933, 8.639, 11.924], [1.666, 4.842, 9.29], [6.353, 4.644, 8.174], [8.553, 8.902, 7.419], [1.376, 5.335, 13.426], [1.719, 0.686, 8.518], [9.057, 9.717, 10.098], [5.255, 6.222, 9.711], [7.813, 9.043, 14.332], [4.652, 0.878, 9.895], [8.347, -0.242, 15.274], [2.967, 1.622, 5.949], [2.766, 3.223, 5.638], [8.082, 9.222, 8.917], [2.188, 3.916, 8.007], [7.381, 7.852, 9.542], [1.515, 2.561, 10.987], [8.873, 7.211, 5.39], [7.969, 4.474, 8.384], [9.904, 9.843, 5.378], [2.728, 4.519, 6.592], [9.723, 5.021, 12.154], [0.227, 0.651, 5.919], [0.451, 7.987, 6.76], [4.494, 1.259, 5.456], [0.849, 2.811, 12.463], [8.544, 8.828, 12.815], [8.417, 4.498, 9.91], [3.213, 8.514, 9.126], [1.316, 1.356, 9.933], [7.16, 5.722, 11.912], [8.563, 2.838, 5.996], [6.243, 9.116, 13.935], [8.208, 5.837, 5.967], [7.066, 1.868, 9.917], [2.876, 1.287, 7.543], [3.144, 2.337, 11.436], [8.455, 3.114, 7.61], [5.592, 3.574, 5.862], [3.386, 7.892, 13.219], [9.53, 8.482, 6.206], [0.432, 0.506, 7.535], [6.58, 5.996, 5.919], [1.726, 0.815, 5.257], [2.913, 8.182, 10.718], [4.114, 5.325, 6.853], [0.811, 6.047, 8.546], [7.326, 1.817, 5.581], [9.245, 9.882, 11.761], [3.838, 10.272, 12.143], [4.282, 1.143, 11.439], [5.798, 7.645, 9.892], [1.43, 6.865, 7.294], [7.233, 1.823, 11.51], [1.761, 5.754, 6.143], [8.261, 4.688, 11.512], [0.802, 3.744, 10.13], [8.563, 4.352, 5.311], [5.45, 8.16, 11.498], [5.712, 1.647, 7.695], [4.793, 8.665, 9.048], [5.797, 2.002, 6.124], [0.286, 9.781, 12.029], [2.737, 7.598, 7.924], [9.898, 2.016, 5.615], [8.133, 2.204, 21.408], [9.607, 9.203, 22.792], [10.043, 3.602, 14.497], [9.609, 2.203, 22.792], [1.77, 7.453, 21.689], [1.36, 9.251, 17.563], [0.403, 3.951, 23.16], [2.883, 5.703, 21.405], [6.856, 3.965, 19.568], [5.604, 5.705, 21.211], [8.462, 0.454, 23.221], [3.21, 3.953, 23.219], [8.131, 5.706, 21.409], [7.095, 1.997, 17.38], [5.742, 2.333, 18.918], [2.963, 4.083, 18.004], [0.402, 7.454, 23.163], [3.186, 4.435, 15.686], [5.603, 9.203, 21.212], [5.567, 9.413, 19.031], [4.434, 0.716, 18.862], [0.134, 5.504, 19.123], [0.356, 2.202, 21.204], [5.651, 0.452, 23.168], [2.885, 2.203, 21.404], [8.462, 7.455, 23.221], [4.357, 2.202, 22.795], [1.213, 7.446, 19.484], [7.02, 0.454, 21.696], [3.209, 0.454, 23.218], [4.788, 3.229, 17.257], [1.539, 0.417, 19.55], [7.022, 3.954, 21.695], [9.074, 8.978, 17.991], [5.579, 5.522, 19.152], [0.138, 9.328, 19.13], [0.354, 9.202, 21.206], [6.544, 9.445, 17.315], [0.354, 5.704, 21.206], [8.463, 3.956, 23.22], [5.361, 4.663, 15.914], [7.018, 7.454, 21.698], [1.772, 3.951, 21.689], [6.882, 0.451, 19.507], [3.085, 5.998, 14.418], [2.39, 7.382, 17.641], [3.904, 6.038, 18.111], [4.354, 9.202, 22.796], [1.43, 5.511, 17.584], [9.814, 1.722, 17.007], [4.296, 3.895, 19.516], [2.783, 0.261, 17.82], [1.771, 0.453, 21.689], [9.607, 5.704, 22.792], [6.542, 5.519, 17.337], [5.651, 3.952, 23.165], [9.517, 0.582, 19.273], [4.354, 5.702, 22.795], [5.606, 2.202, 21.211], [0.259, 2.166, 18.954], [5.011, 6.604, 15.329], [2.456, 7.425, 15.707], [3.209, 7.453, 23.217], [3.861, 8.847, 18.025], [0.402, 0.454, 23.16], [6.442, 7.476, 19.395], [1.596, 3.928, 19.596], [9.234, 6.221, 17.994], [8.266, 0.39, 17.632], [2.882, 9.203, 21.405], [8.131, 9.204, 21.408], [5.65, 7.453, 23.17], [1.956, 2.258, 17.668], [8.085, 2.057, 14.54], [7.919, 7.545, 15.004], [8.286, 0.741, 12.079], [7.829, 3.199, 12.089], [4.538, 5.333, 13.221], [6.196, 6.844, 13.472], [3.054, 0.475, 15.925], [5.688, 1.713, 12.113], [9.636, 3.764, 19.021], [8.543, 4.077, 16.961], [0.896, 7.366, 11.893], [4.738, 4.516, 11.041], [7.699, 7.482, 17.228], [6.854, 4.027, 14.932], [4.406, 9.107, 15.417], [1.451, 2.115, 15.315]]}, "notes_on_the_results": {"known_limit": "Where our DFT code holds a lanthanide's 4f shell in the core, it uses pslibrary's PAW files with an added f projector. That projector was set by agreement with VASP, so a repeat in VASP isn't wholly independent. "}, "run_times": ["melt and quench of 2 cells with the learned potential PET-MAD, 64 runs (161 atoms): 2,515 to 6,656 s each on 4 vCPUs (AMD EPYC, Intel Xeon).", "r²SCAN relaxation in our DFT code, 128 runs (161 atoms): 128 to 1,848 s each on 16 vCPUs (AMD EPYC, Intel Xeon).", "HSE06 single point in our DFT code, 4 runs (161 atoms): 502 to 836 s each on 16 vCPUs (AMD EPYC, Intel Xeon)."]}